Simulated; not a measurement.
{"molecule": "HfCl2(OiPr)", "what": "How dichloro(isopropoxo)hafnium ionises, takes up an electron and breaks into ions, in the gas", "formula": "C3H7Cl2HfO", "ligands": {"OiPr": "isopropoxo"}, "about": "Each species is calculated as one molecule in vacuum, in its lowest form found. Molecules are chosen to fill series, and some have never been made.", "series": ["The ions of MCl2(OiPr), in the gas", "The ions of HfCl2X, in the gas", "The ions of HfClₙ(OiPr), in the gas", "The ions of HfCl₃₋ₙ(OiPr)ₙ, in the gas", "Ions by the loss of Cl from MCl2(OiPr), in the gas", "Ions by the loss of Cl from HfCl2X, in the gas", "Ions by the loss of OiPr from MCl2(OiPr), in the gas", "Ions by the loss of X from HfCl2X, in the gas", "Ions by the loss of OiPr from HfClₙ(OiPr), in the gas"], "method": {"program": "PySCF 2.15.1, with density fitting. Our own code converges most of its orbitals, by direct minimisation, moves the atoms, and does some of its sums in a faster order.", "structures": "Relaxed in ωB97X-D3(BJ) and def2-TZVP (def2-SVP on C and H past 12 atoms), with core potentials beyond Kr, and with diffuse s and p functions for an anion. Differences of its forces gave the harmonic vibrations. Hirshfeld's charges and spins rest on spherical, spin-restricted Hartree–Fock atoms in their ground configurations, with fractional fillings.", "search": "A neutral's shapes, conformers and spins were searched with the learned potential OrbMol-v2, and then with DFT. Each ion was relaxed in its likely spins, first in def2-SVP, from the neutral's structure, from forms that the potential proposed and, with up to 8 atoms, from stretched and bent ones. It's the lowest form that any start reached, even if its bonds changed. Other isomers weren't searched for, and may lie lower.", "energies": "Differences of single points on those structures, with all electrons and scalar relativity (X2C), in x2c-TZVPPall with diffuse s, p and d functions (on H, x2c-TZVPall with a diffuse s). Each electronic state is the lowest found in ωB97X-D3(BJ), and the other methods start from it. Open shells are unrestricted, and so is a singlet where that was found to lower it. The main method is ωB97M-V, whose VV10 term is added after convergence, and B2GP-PLYP is a double hybrid. Each species has the spin that is lowest in ωB97M-V, unless all three other functionals put another lower. PBE0, and r²SCAN more so, tend to spread a hole or an extra electron too widely, which makes such ions too stable. An anion counts only if it holds its electron, in ωB97M-V and at its own structure, since the energy of one that doesn't depends on the basis.", "CCSD(T)": "On BHandHLYP's determinant of the same state, in x2c-QZVPPall with diffuse s to f functions (on H, x2c-TZVPPall with diffuse s and p). The empty orbitals are cut to the natural ones with fillings over about 10⁻⁴, and MP2 adds the rest. The valence is correlated, with the outer core of groups 1 to 12 and the filled d shell of groups 13 and 14. It isn't extrapolated to a complete basis.", "shared_terms": "Every method's value includes the same spin–orbit shift, from two-component X2C with Boettger's screening, in a split-valence basis, with 30% exact and 70% non-collinear Slater exchange, whose spin part is scaled where a transition metal's spin would otherwise change. In tests that scaling itself lowered a state by up to 0.14 eV (2% of an ionisation energy), and which states had it isn't recorded. The shift can also miss much of a degenerate level's lowering, which matters most in small radicals of heavy metals. Adiabatic values and thresholds are for 0 K, with the same unscaled zero-point energies. Vertical ones have none. An affinity is positive where the anion lies below the neutral.", "neutrals_whose_search_was_refined_in_PBE0-D3(BJ)_in_dft": ["HfCl2(OiPr)", "HfCl2", "OiPr"]}, "checks_against_measurements": ["On 24 measured vertical ionisation energies of transition metals' compounds (d⁰ and d¹⁰ halides and oxides, metallocenes and two carbonyls), ωB97M-V is off by a mean of 0.22 eV (2.3%), which passes the limit of 5% that was set beforehand, as do its trends. It had no case like this one, so this counts as unchecked.", "On 23 measured adiabatic ionisation energies of transition metals' compounds (small oxides, carbonyls, Cp compounds and three monofluorides), ωB97M-V is off by a mean of 0.22 eV (2.9%), which passes the limit of 5% that was set beforehand, as do its trends. It had no case like this one, so this counts as unchecked.", "On 36 measured adiabatic electron affinities of transition metals' compounds (mostly oxides and carbonyls, with only two halides), ωB97M-V is off by a mean of 0.20 eV (9.8%), which passes the limit of 12% that was set beforehand, as do its trends. It had no case like this one, so this counts as unchecked.", "On 14 measured vertical detachment energies (two thirds of them of metal halides' closed-shell anions), ωB97M-V is off by a mean of 0.13 eV (2.7%), but that is too few to judge. It gave no value for 1 more. Its mean signed error is -2.0%, and its largest is 0.22 eV. Its differences between related molecules are 17% off, and 5 of the 5 that are clearly not zero have the right sign. The other methods' mean errors are PBE0-D3(BJ) 11.1% on 14, r²SCAN-D4 15.0% on 14, B2GP-PLYP-D3(BJ) 5.4% on 14, CCSD(T) 1.2% on 14.", "On 16 measured thresholds of dissociative ionisation (of halomethanes, three hydrides and three carbonyls), ωB97M-V is off by a mean of 0.25 eV (2.1%), which passes the limit of 3% that was set beforehand, as do its trends. It had no case like this one, so this counts as unchecked.", "Vertical affinities and the other thresholds have no check of their own."], "check_of_the_search": "120 of these molecules, of up to 25 atoms, were drawn at random and calculated again from other starts, with twice the search. Of 63 main-group ones, 59 kept their ionisation energies and adiabatic affinity within 0.05 eV (about 0.5% of an ionisation energy), and in 1 a value changed by over 0.2 eV or only one search found the ion. Of 57 with a transition metal, 54 kept their ionisation energies and adiabatic affinity within 0.05 eV (about 0.5% of an ionisation energy), and in none a value changed by over 0.2 eV or only one search found the ion.", "check_in_a_second_code": "Psi4 1.11 repeated ωB97M-V's single points for 56 small molecules drawn at random, from its own first guess and with no search for the electronic state. Of 99 adiabatic ionisation energies and affinities, 88 agree within 0.02 eV (about 0.2% of an ionisation energy, or 1% of an affinity), and 9 differ by over 0.1 eV. In 8 of those Psi4's total energies are the higher, as they would be if it stopped in a higher state. The median difference is 0.3 meV. ", "doubts": ["Some of these results are doubtful; see the notes after them."], "ionisation": {"vertical_ionisation_energy": {"eV": {"ωB97M-V": 7.26, "PBE0-D3(BJ)": 7.29, "r²SCAN-D4": 7.34, "B2GP-PLYP-D3(BJ)": 7.22, "CCSD(T)": 7.24}, "agreement": "They agree on its sign, and span 0.12 eV (2% of ωB97M-V's).", "of_which_eV": {"spin–orbit": 0.01}}, "adiabatic_ionisation_energy": {"eV": {"ωB97M-V": 6.96, "PBE0-D3(BJ)": 6.95, "r²SCAN-D4": 6.96, "B2GP-PLYP-D3(BJ)": 6.92, "CCSD(T)": 6.99}, "agreement": "They agree on its sign, and span 0.07 eV (1% of ωB97M-V's).", "of_which_eV": {"zero-point": 0.02, "spin–orbit": -0.02}}, "the_ion's_relaxation_from_the_neutral's_structure_in_ωB97M-V_eV": -0.29, "the_orbital_that_is_emptied_in_ωB97M-V": {"percent_on": {"Hf 5d": 59, "Hf 6s": 34, "beyond the free atoms' filled and partly filled shells": 7}, "rms_radius_Å": 1.6, "without_that_electron_it_is_a": "singlet"}}, "attachment": {"vertical_electron_affinity": {"eV": {"ωB97M-V": 0.88, "PBE0-D3(BJ)": 0.79, "r²SCAN-D4": 0.72, "B2GP-PLYP-D3(BJ)": 0.9, "CCSD(T)": 1.0}, "agreement": "They agree on its sign, and span 0.28 eV (32% of ωB97M-V's).", "of_which_eV": {"spin–orbit": 0.01}}, "adiabatic_electron_affinity": {"eV": {"ωB97M-V": 0.94, "PBE0-D3(BJ)": 0.82, "r²SCAN-D4": 0.74, "B2GP-PLYP-D3(BJ)": 0.93, "CCSD(T)": 1.06}, "agreement": "They agree on its sign, and span 0.32 eV (34% of ωB97M-V's).", "of_which_eV": {"zero-point": 0.03, "spin–orbit": 0.0}}, "anion's_vertical_detachment_energy": {"eV": {"ωB97M-V": 1.04, "PBE0-D3(BJ)": 0.93, "r²SCAN-D4": 0.85, "B2GP-PLYP-D3(BJ)": 1.03, "CCSD(T)": 1.14}, "agreement": "They agree on its sign, and span 0.29 eV (28% of ωB97M-V's).", "of_which_eV": {"spin–orbit": 0.01}}, "the_ion's_relaxation_from_the_neutral's_structure_in_ωB97M-V_eV": -0.03, "the_extra_electron's_orbital_in_the_relaxed_anion_in_ωB97M-V": {"percent_on": {"Hf 5d": 48, "Hf 6s": 44, "beyond the free atoms' filled and partly filled shells": 6}, "rms_radius_Å": 2.1, "without_that_electron_it_is_a": "doublet"}}, "breaking": {"a_threshold_is": "The least energy that an electron has to bring, for two parts at rest in their lowest forms. An ion can appear later than that, since no barrier or rate of breaking is calculated, and attachment happens only at the molecule's resonances, which aren't calculated either. A negative threshold means that the step gives out energy. To break a bond into neutrals or an ion pair, an electron usually has to excite the molecule first, which can take several eV more than the energy given. Only the breaks that are listed were calculated, and another, such as one within a ligand or the loss of H2 or HX, may need less.", "breaks": [{"parts": [{"species": "HfCl(OiPr)", "name": "chloro(isopropoxo)hafnium", "spins": {"HfCl(OiPr)": "singlet", "HfCl(OiPr)⁺": "doublet", "HfCl(OiPr)⁻": "doublet"}, "in_ωB97M-V_eV": {"adiabatic ionisation energy": 6.83, "adiabatic electron affinity": 0.66}}, {"species": "Cl", "name": "chlorine atom", "spins": {"Cl": "doublet", "Cl⁺": "triplet", "Cl⁻": "singlet"}, "in_ωB97M-V_eV": {"adiabatic ionisation energy": 12.99, "adiabatic electron affinity": 3.59}}], "thresholds": [{"bond dissociation energy at 0 K": "HfCl2(OiPr) → HfCl(OiPr) + Cl", "eV": {"ωB97M-V": 5.03, "PBE0-D3(BJ)": 5.27, "r²SCAN-D4": 5.44, "B2GP-PLYP-D3(BJ)": 5.1, "CCSD(T)": 4.98}, "agreement": "They agree on its sign, and span 0.46 eV (9% of ωB97M-V's).", "of_which_eV": {"zero-point": -0.03, "spin–orbit": -0.07}}, {"dissociative ionisation": "e⁻ + HfCl2(OiPr) → HfCl(OiPr)⁺ + Cl + 2 e⁻", "eV": {"ωB97M-V": 11.86, "PBE0-D3(BJ)": 11.75, "r²SCAN-D4": 11.88, "B2GP-PLYP-D3(BJ)": 11.76, "CCSD(T)": 11.85}, "agreement": "They agree on its sign, and span 0.13 eV (1% of ωB97M-V's).", "of_which_eV": {"zero-point": -0.02, "spin–orbit": -0.04}, "dissociation_energy_of_HfCl2(OiPr)⁺_into_these_in_ωB97M-V_eV": 4.89}, {"dissociative ionisation": "e⁻ + HfCl2(OiPr) → HfCl(OiPr) + Cl⁺ + 2 e⁻", "eV": {"ωB97M-V": 18.01, "PBE0-D3(BJ)": 18.25, "r²SCAN-D4": 18.47, "B2GP-PLYP-D3(BJ)": 17.99, "CCSD(T)": 17.88}, "agreement": "They agree on its sign, and span 0.59 eV (3% of ωB97M-V's).", "of_which_eV": {"zero-point": -0.03, "spin–orbit": -0.04}, "dissociation_energy_of_HfCl2(OiPr)⁺_into_these_in_ωB97M-V_eV": 11.05}, {"dissociative attachment": "e⁻ + HfCl2(OiPr) → HfCl(OiPr)⁻ + Cl", "eV": {"ωB97M-V": 4.36, "PBE0-D3(BJ)": 4.48, "r²SCAN-D4": 4.67, "B2GP-PLYP-D3(BJ)": 4.42, "CCSD(T)": 4.3}, "agreement": "They agree on its sign, and span 0.37 eV (8% of ωB97M-V's).", "of_which_eV": {"zero-point": -0.06, "spin–orbit": -0.12}, "dissociation_energy_of_HfCl2(OiPr)⁻_into_these_in_ωB97M-V_eV": 5.3}, {"dissociative attachment": "e⁻ + HfCl2(OiPr) → HfCl(OiPr) + Cl⁻", "eV": {"ωB97M-V": 1.44, "PBE0-D3(BJ)": 1.76, "r²SCAN-D4": 1.87, "B2GP-PLYP-D3(BJ)": 1.59, "CCSD(T)": 1.46}, "agreement": "They agree on its sign, and span 0.43 eV (30% of ωB97M-V's).", "of_which_eV": {"zero-point": -0.03, "spin–orbit": -0.03}, "dissociation_energy_of_HfCl2(OiPr)⁻_into_these_in_ωB97M-V_eV": 2.38}, {"ion pair": "e⁻ + HfCl2(OiPr) → HfCl(OiPr)⁺ + Cl⁻ + e⁻", "eV": {"ωB97M-V": 8.27, "PBE0-D3(BJ)": 8.23, "r²SCAN-D4": 8.31, "B2GP-PLYP-D3(BJ)": 8.25, "CCSD(T)": 8.33}, "agreement": "They agree on its sign, and span 0.10 eV (1% of ωB97M-V's).", "of_which_eV": {"zero-point": -0.02, "spin–orbit": 0.0}}]}, {"parts": [{"species": "HfCl2", "name": "hafnium dichloride", "spins": {"HfCl2": "singlet", "HfCl2⁺": "doublet", "HfCl2⁻": "doublet"}, "in_ωB97M-V_eV": {"adiabatic ionisation energy": 7.66, "adiabatic electron affinity": 1.25}}, {"species": "OiPr", "name": "isopropoxyl radical", "spins": {"OiPr": "doublet", "OiPr⁺": "singlet", "OiPr⁻": "singlet"}, "in_ωB97M-V_eV": {"adiabatic ionisation energy, to OiPr⁺ (rearranged)": 5.56, "adiabatic electron affinity": 1.72}, "notes": ["OiPr⁺ has 1 stretched or broken C–H bond (1.89 Å) and 1 new O–H contact at a bonding distance (0.98 Å).", "In the search's def2-SVP, the lowest form with the neutral's bonds is a triplet 4.2 eV higher, which may not be a minimum."]}], "thresholds": [{"bond dissociation energy at 0 K": "HfCl2(OiPr) → HfCl2 + OiPr", "eV": {"ωB97M-V": 5.19, "PBE0-D3(BJ)": 5.29, "r²SCAN-D4": 5.42, "B2GP-PLYP-D3(BJ)": 5.49, "CCSD(T)": 5.39}, "agreement": "They agree on its sign, and span 0.30 eV (6% of ωB97M-V's).", "of_which_eV": {"zero-point": -0.1, "spin–orbit": -0.01}}, {"dissociative ionisation": "e⁻ + HfCl2(OiPr) → HfCl2⁺ + OiPr + 2 e⁻", "eV": {"ωB97M-V": 12.85, "PBE0-D3(BJ)": 12.69, "r²SCAN-D4": 12.76, "B2GP-PLYP-D3(BJ)": 12.95, "CCSD(T)": 13.01}, "agreement": "They agree on its sign, and span 0.32 eV (2% of ωB97M-V's).", "of_which_eV": {"zero-point": -0.09, "spin–orbit": 0.03}, "dissociation_energy_of_HfCl2(OiPr)⁺_into_these_in_ωB97M-V_eV": 5.89}, {"dissociative ionisation": "e⁻ + HfCl2(OiPr) → HfCl2 + OiPr⁺ (rearranged) + 2 e⁻", "eV": {"ωB97M-V": 10.75, "PBE0-D3(BJ)": 10.94, "r²SCAN-D4": 11.1, "B2GP-PLYP-D3(BJ)": 11.08, "CCSD(T)": 11.05}, "agreement": "They agree on its sign, and span 0.35 eV (3% of ωB97M-V's).", "of_which_eV": {"zero-point": -0.05, "spin–orbit": -0.01}, "dissociation_energy_of_HfCl2(OiPr)⁺_into_these_in_ωB97M-V_eV": 3.78}, {"dissociative attachment": "e⁻ + HfCl2(OiPr) → HfCl2⁻ + OiPr", "eV": {"ωB97M-V": 3.93, "PBE0-D3(BJ)": 4.01, "r²SCAN-D4": 4.18, "B2GP-PLYP-D3(BJ)": 4.13, "CCSD(T)": 4.04}, "agreement": "They agree on its sign, and span 0.25 eV (6% of ωB97M-V's).", "of_which_eV": {"zero-point": -0.11, "spin–orbit": -0.06}, "dissociation_energy_of_HfCl2(OiPr)⁻_into_these_in_ωB97M-V_eV": 4.87}, {"dissociative attachment": "e⁻ + HfCl2(OiPr) → HfCl2 + OiPr⁻", "eV": {"ωB97M-V": 3.46, "PBE0-D3(BJ)": 3.66, "r²SCAN-D4": 3.74, "B2GP-PLYP-D3(BJ)": 3.71, "CCSD(T)": 3.56}, "agreement": "They agree on its sign, and span 0.28 eV (8% of ωB97M-V's).", "of_which_eV": {"zero-point": -0.15, "spin–orbit": -0.01}, "dissociation_energy_of_HfCl2(OiPr)⁻_into_these_in_ωB97M-V_eV": 4.4}, {"ion pair": "e⁻ + HfCl2(OiPr) → HfCl2⁻ + OiPr⁺ (rearranged) + e⁻", "eV": {"ωB97M-V": 9.49, "PBE0-D3(BJ)": 9.66, "r²SCAN-D4": 9.86, "B2GP-PLYP-D3(BJ)": 9.73, "CCSD(T)": 9.71}, "agreement": "They agree on its sign, and span 0.37 eV (4% of ωB97M-V's).", "of_which_eV": {"zero-point": -0.05, "spin–orbit": -0.06}}]}], "notes": ["In ωB97M-V the lowest dissociative ionisation here is e⁻ + HfCl2(OiPr) → HfCl2 + OiPr⁺ (rearranged) + 2 e⁻, at 10.75 eV. It's the lowest in the other methods too.", "Of the thresholds given, the lowest whose ion keeps its own bonds is e⁻ + HfCl2(OiPr) → HfCl(OiPr)⁺ + Cl + 2 e⁻, at 11.86 eV.", "In ωB97M-V the lowest dissociative attachment here is e⁻ + HfCl2(OiPr) → HfCl(OiPr) + Cl⁻, at 1.44 eV. It's the lowest in the other methods too."]}, "structures": [{"species": "HfCl2(OiPr)", "spin": "doublet", "⟨S²⟩_in_ωB97M-V": 0.75, "in_ωB97X-D3(BJ)": {"parts": [{"part": "Hf", "count": 1, "Hirshfeld_charge_e": 0.59, "Hirshfeld_spin": 0.94}, {"part": "Cl", "count": 2, "distances_Å": {"Hf–Cl": 2.353}, "Hirshfeld_charge_e": -0.23, "Hirshfeld_spin": 0.02}, {"part": "OiPr", "count": 1, "distances_Å": {"Hf–O": 1.885}, "Hirshfeld_charge_e": -0.13, "Hirshfeld_spin": 0.01}], "angles_degrees": {"Cl–Hf–Cl": [124], "Cl–Hf–O": [118]}, "zero_point_energy_eV": 2.739, "atoms_Å": "Hf 0.000 0.000 0.000; Cl -1.687 1.588 -0.413; Cl 2.099 0.005 -1.062; C 0.090 -3.725 1.571; C -0.674 -2.499 2.054; C -2.182 -2.709 2.082; O -0.369 -1.396 1.212; H -0.237 -4.002 0.556; H 1.172 -3.523 1.547; H -0.089 -4.581 2.241; H -0.325 -2.229 3.067; H -2.445 -3.528 2.770; H -2.549 -2.968 1.076; H -2.695 -1.795 2.418"}}, {"species": "HfCl2(OiPr)⁺", "spin": "singlet", "starts_relaxed": {"by the learned potential": 30, "by DFT": 3}, "in_ωB97X-D3(BJ)": {"parts": [{"part": "Hf", "count": 1, "Hirshfeld_charge_e": 1.11}, {"part": "Cl", "count": 2, "distances_Å": {"Hf–Cl": 2.282}, "Hirshfeld_charge_e": -0.08}, {"part": "OiPr", "count": 1, "distances_Å": {"Hf–O": 1.827}, "Hirshfeld_charge_e": 0.05}], "angles_degrees": {"Cl–Hf–Cl": [112], "Cl–Hf–O": [110]}, "zero_point_energy_eV": 2.756, "atoms_Å": "Hf 0.000 0.000 0.000; Cl -1.933 0.862 -0.853; Cl 1.450 -0.667 -1.631; C 0.034 -3.776 1.114; C -0.795 -2.664 1.727; C -2.291 -2.807 1.530; O -0.376 -1.396 1.116; H -0.177 -3.874 0.037; H 1.111 -3.597 1.256; H -0.219 -4.729 1.600; H -0.553 -2.540 2.794; H -2.639 -3.722 2.034; H -2.539 -2.893 0.460; H -2.836 -1.954 1.961"}}, {"species": "HfCl2(OiPr)⁻", "spin": "singlet", "spins_relaxed": ["singlet", "triplet"], "starts_relaxed": {"by the learned potential": 52, "by DFT": 6}, "in_ωB97X-D3(BJ)": {"parts": [{"part": "Hf", "count": 1, "Hirshfeld_charge_e": 0.03}, {"part": "Cl", "count": 2, "distances_Å": {"Hf–Cl": 2.407}, "Hirshfeld_charge_e": -0.36}, {"part": "OiPr", "count": 1, "distances_Å": {"Hf–O": 1.921}, "Hirshfeld_charge_e": -0.31}], "angles_degrees": {"Cl–Hf–Cl": [129], "Cl–Hf–O": [115, 116]}, "zero_point_energy_eV": 2.708, "atoms_Å": "Hf 0.000 0.000 0.000; Cl -1.793 1.570 -0.337; Cl 2.178 -0.062 -1.022; C 0.090 -3.732 1.602; C -0.673 -2.493 2.074; C -2.184 -2.721 2.083; O -0.361 -1.401 1.264; H -0.210 -3.986 0.573; H 1.173 -3.532 1.600; H -0.111 -4.596 2.258; H -0.350 -2.260 3.109; H -2.457 -3.554 2.755; H -2.534 -2.955 1.064; H -2.702 -1.810 2.420"}}], "notes_on_the_results": {"doubts": ["In the reference determinant of CCSD(T), HfCl2 is a mixture of spins (⟨S²⟩ is 0.51, against 0.00 for a pure singlet), which makes CCSD(T) and B2GP-PLYP-D3(BJ) less sure."]}, "run_times": ["ωB97X-D3(BJ) relaxations of a neutral species, with its vibrations, and its single points in four functionals and with spin–orbit coupling, and its ions at that structure, its Hartree–Fock orbitals and its dipole in small fields, in PySCF, 2 runs (13 to 14 atoms): 1,536 to 1,713 s each on 8 vCPUs (Intel Xeon).", "CCSD(T) in a quadruple-zeta basis, in PySCF, 6 runs (14 atoms): 547 to 8,990 s each on 32 vCPUs (AMD EPYC, Intel Xeon).", "search over the ions' shapes, conformers and spins, with the learned potential OrbMol-v2, 4 runs (3 to 14 atoms): 21 to 86 s each on 4 vCPUs (AMD EPYC).", "ωB97X-D3(BJ) relaxations of a cation, with its vibrations, and its single points in four functionals and with spin–orbit coupling, in PySCF, 2 runs (13 to 14 atoms): 662 to 701 s each on 8 vCPUs (AMD EPYC).", "ωB97X-D3(BJ) relaxations of an anion, with its vibrations, and its single points in four functionals and with spin–orbit coupling, in PySCF, 2 runs (13 to 14 atoms): 1,213 to 2,015 s each on 8 vCPUs (AMD EPYC).", "search over shapes, conformers and spins, with the learned potential OrbMol-v2 (13 atoms): 45 s on 4 vCPUs (AMD EPYC).", "CCSD(T) in a quadruple-zeta basis, in PySCF, 6 runs (13 atoms): 609 to 7,720 s each on 16 vCPUs (AMD EPYC).", "ωB97X-D3(BJ) relaxations of a neutral species, with its vibrations, and its single points in four functionals and with spin–orbit coupling, and its ions at that structure, its Hartree–Fock orbitals and its dipole in small fields, in PySCF, 3 runs (1 to 11 atoms): 20 to 657 s each on 4 vCPUs (AMD EPYC).", "CCSD(T) in a quadruple-zeta basis, in PySCF, 3 runs (1 atoms): 6 to 10 s each on 4 vCPUs (AMD EPYC).", "ωB97X-D3(BJ) relaxations of a cation, with its vibrations, and its single points in four functionals and with spin–orbit coupling, in PySCF, 3 runs (1 to 11 atoms): 14 to 291 s each on 4 vCPUs (AMD EPYC).", "ωB97X-D3(BJ) relaxations of an anion, with its vibrations, and its single points in four functionals and with spin–orbit coupling, in PySCF, 3 runs (1 to 11 atoms): 13 to 451 s each on 4 vCPUs (AMD EPYC).", "CCSD(T) in a quadruple-zeta basis, in PySCF, 6 runs (3 to 11 atoms): 56 to 742 s each on 8 vCPUs (AMD EPYC)."]}